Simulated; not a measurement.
{"conductor": "HfSi2 (C49)", "space_group": "Cmcm (63)", "shape": "a free-standing (110) film with both faces ending in Si that, as cut, lies 0.38 Å above the next layer, of Si", "atoms_in_the_bare_cut's_repeat": "Hf2Si6", "nominal_thickness_nm_at_r²SCAN's_lattice": 0.47, "series": ["The (110) films of HfSi2 (C49) with both faces ending in Si that, as cut, lies 0.38 Å above the next layer, of Si"], "about": "The ballistic conductance counts the channels that are open along the current, with the atoms at rest. It's the most that this perfect periodic structure could pass, with ideal contacts, and isn't a resistivity: a real line conducts far less once it's longer than a mean free path, and roughness can scatter its surface's states most.", "method": "Plane-wave PAW DFT in VASP, in r²SCAN, PBEsol, RPBE and PBEsol+SOC, at 450 eV, with the datasets Si and Hf_pv, about 15 Å of vacuum and no dipole correction. The structure is r²SCAN's, and in PBEsol and RPBE it's scaled evenly to that method's own bulk volume, without being relaxed again. PBEsol+SOC adds spin–orbit coupling to PBEsol's converged potential, without further self-consistency. The self-consistent run, which gives the work function, has a Gaussian smearing of 0.06 eV, and k-points that span 60 Å or more. In its fixed potential we took the bands and their slopes at 948 k-points in r²SCAN, on a mesh that is 4 times as fine near the Fermi level. Our own script then continued each level linearly across its cell of that mesh, found the chemical potential at 300 K, and averaged the number of open channels over the electrons' energies. The bulk's values are calculated likewise, along the same direction. The nominal thickness is that of a layer that holds the conductor's atoms at the bulk's mean volume for an atom. The excess energy is at 0 K, over as much of the bulk crystal as its atoms make, with the rest as diamond Si. That is a lower bound, as the conductor may form a richer compound before it can stand beside that element. 1 fΩ m² is 10⁻¹⁵ Ω m², and one quantum is 77.5 µS.", "structure_found_by": "It's a flat cut through the crystal. It keeps r²SCAN's bulk lattice along its plane, in the shortest repeat. PBEsol relaxed all its atoms, both as cut and from a shaken start with no symmetry. The shaken one ended no lower, to within 5 meV, so r²SCAN then relaxed the other. Longer repeats and other packings weren't searched, so it needn't be the lowest form, and a real film might reconstruct or break up. r²SCAN's relaxation has 0.1 eV of smearing, and k-points that span 40 Å or more. With those it also tried a start with parallel moments and one with mixed signs. No moment of 0.1 μB stayed that lowers the cell by 3 meV, so the final runs start with no spin.", "tests": "Our sums gave free electrons' exact conductance within 1% in one, two and three dimensions, but they can miscount at a node or a small gap, usually upwards, unless the mesh there is very fine. Several metals' bulk conductances are within about 1% of those that a second code, our DFT code, gave by another method, and CoSi's and CuAl2's within 3%. A finer mesh moved most tested bulks' by at most about 1%. In seven films, of Cu, Ru, Mo, NiAl, MoP, CoSi and NbAs, a cutoff of 600 eV, 5 Å more vacuum, denser k-points or a finer mesh for the bands moved r²SCAN's conductance by at most 1.1%, its excess energy by 0.4% and its work function by 0.03 eV (0.7%). ", "lab_check": "The conductance hasn't been checked against measurements. The work functions missed our check, on 24 clean faces of ten elements, in films of 1.5 nm or more, against Derry, Kern and Worth's recommended values (as arXiv:1902.07811 quotes them). On average r²SCAN's were 0.28 eV (5.9%) off, PBEsol's 0.20 eV (4.2%) and RPBE's 0.41 eV (8.7%), mostly too low, where our mark was 5%. Their changes between faces were 38 to 43% off, against a mark of 35%, though about 89% had the right sign.", "results": {"r²SCAN": {"ballistic_conductance_along": {"[001]": {"in_quanta_of_2e2_over_h_per_nm_of_width": 4.13, "per_area_of_the_cross_section_per_fOhm_m2": 0.676, "the_bulk's_per_fOhm_m2": 0.417, "over_the_bulk's": 1.62, "quanta_with_the_chemical_potential_shifted_by_eV": {"-0.2": 3.71, "-0.1": 4.01, "+0.1": 4.74, "+0.2": 5.31}, "conductivity_over_the_bulk's_if_all_states_had_one_lifetime": 1.33}, "[1-10]": {"in_quanta_of_2e2_over_h_per_nm_of_width": 1.8, "per_area_of_the_cross_section_per_fOhm_m2": 0.294, "the_bulk's_per_fOhm_m2": 0.243, "over_the_bulk's": 1.21, "quanta_with_the_chemical_potential_shifted_by_eV": {"-0.2": 2.23, "-0.1": 2.08, "+0.1": 2.09, "+0.2": 2.36}, "conductivity_over_the_bulk's_if_all_states_had_one_lifetime": 0.992}}, "density_of_states_at_the_chemical_potential_per_eV_and_atom_of_the_conductor": 0.395, "the_bulk's_density_of_states": 0.216, "work_function_eV": 4.93, "excess_energy_eV_per_atom": 0.719, "excess_energy_per_nominal_surface_J_m2": 1.68}, "PBEsol": {"lengths_scaled_by": 0.9942, "ballistic_conductance_along": {"[001]": {"in_quanta_of_2e2_over_h_per_nm_of_width": 4.47, "per_area_of_the_cross_section_per_fOhm_m2": 0.736, "the_bulk's_per_fOhm_m2": 0.422, "over_the_bulk's": 1.75, "quanta_with_the_chemical_potential_shifted_by_eV": {"-0.2": 3.73, "-0.1": 3.99, "+0.1": 5.12, "+0.2": 5.02}, "conductivity_over_the_bulk's_if_all_states_had_one_lifetime": 1.33}, "[1-10]": {"in_quanta_of_2e2_over_h_per_nm_of_width": 2.25, "per_area_of_the_cross_section_per_fOhm_m2": 0.371, "the_bulk's_per_fOhm_m2": 0.259, "over_the_bulk's": 1.44, "quanta_with_the_chemical_potential_shifted_by_eV": {"-0.2": 2.35, "-0.1": 2.37, "+0.1": 2.46, "+0.2": 2.65}, "conductivity_over_the_bulk's_if_all_states_had_one_lifetime": 1.21}}, "density_of_states_at_the_chemical_potential_per_eV_and_atom_of_the_conductor": 0.524, "the_bulk's_density_of_states": 0.227, "work_function_eV": 4.87, "excess_energy_eV_per_atom": 0.729, "excess_energy_per_nominal_surface_J_m2": 1.73}, "RPBE": {"lengths_scaled_by": 1.0101, "ballistic_conductance_along": {"[001]": {"in_quanta_of_2e2_over_h_per_nm_of_width": 4.12, "per_area_of_the_cross_section_per_fOhm_m2": 0.668, "the_bulk's_per_fOhm_m2": 0.429, "over_the_bulk's": 1.56, "quanta_with_the_chemical_potential_shifted_by_eV": {"-0.2": 3.7, "-0.1": 3.99, "+0.1": 4.8, "+0.2": 5.23}, "conductivity_over_the_bulk's_if_all_states_had_one_lifetime": 1.28}, "[1-10]": {"in_quanta_of_2e2_over_h_per_nm_of_width": 1.76, "per_area_of_the_cross_section_per_fOhm_m2": 0.285, "the_bulk's_per_fOhm_m2": 0.25, "over_the_bulk's": 1.14, "quanta_with_the_chemical_potential_shifted_by_eV": {"-0.2": 2.25, "-0.1": 2.08, "+0.1": 2.08, "+0.2": 2.41}, "conductivity_over_the_bulk's_if_all_states_had_one_lifetime": 0.909}}, "density_of_states_at_the_chemical_potential_per_eV_and_atom_of_the_conductor": 0.451, "the_bulk's_density_of_states": 0.244, "work_function_eV": 4.77, "excess_energy_eV_per_atom": 0.608, "excess_energy_per_nominal_surface_J_m2": 1.4}, "PBEsol+SOC": {"lengths_scaled_by": 0.9942, "ballistic_conductance_along": {"[001]": {"in_quanta_of_2e2_over_h_per_nm_of_width": 4.45, "per_area_of_the_cross_section_per_fOhm_m2": 0.733, "the_bulk's_per_fOhm_m2": 0.416, "over_the_bulk's": 1.76, "quanta_with_the_chemical_potential_shifted_by_eV": {"-0.2": 3.61, "-0.1": 3.87, "+0.1": 5.11, "+0.2": 4.94}, "conductivity_over_the_bulk's_if_all_states_had_one_lifetime": 1.35}, "[1-10]": {"in_quanta_of_2e2_over_h_per_nm_of_width": 2.19, "per_area_of_the_cross_section_per_fOhm_m2": 0.361, "the_bulk's_per_fOhm_m2": 0.253, "over_the_bulk's": 1.42, "quanta_with_the_chemical_potential_shifted_by_eV": {"-0.2": 2.13, "-0.1": 2.12, "+0.1": 2.45, "+0.2": 2.64}, "conductivity_over_the_bulk's_if_all_states_had_one_lifetime": 1.15}}, "density_of_states_at_the_chemical_potential_per_eV_and_atom_of_the_conductor": 0.535, "the_bulk's_density_of_states": 0.231}}, "agreement_on_the_conductance_per_area": {"[001]": {"range_across_methods_as_percent_of_their_mean": 10, "it_is": "above the bulk's in every method"}, "[1-10]": {"range_across_methods_as_percent_of_their_mean": 26, "it_is": "above the bulk's in every method"}}, "inside_the_film": {"about": "In r²SCAN. The shares of the conductance along [001] weigh each state by its projections on the atoms' spheres, which favour d orbitals.", "layers": 8, "spacings_of_the_top_layers_in_the_bulk_and_here_A": [[0.377, 0.375], [0.698, 0.913], [0.513, 0.205]], "percent_of_the_conductance_by_layer_from_the_top": [["Si", 8.2], ["Si", 7.7], ["Si", 9.5], ["Hf", 24.6], ["Hf", 24.6], ["Si", 9.5], ["Si", 7.7], ["Si", 8.2]]}, "structure_in_r²SCAN": {"repeat_A": [[3.6376, 0.0, 0.0], [0.0, 7.5188, 0.0]], "currents'_directions": {"[001]": [1.0, 0.0, 0.0], "[1-10]": [0.0, 1.0, 0.0]}, "atoms_A": [["Si", 2.728, -0.044, 7.452], ["Si", 0.909, 6.076, 7.827], ["Si", 2.728, 3.511, 8.74], ["Hf", 0.909, 1.376, 8.945], ["Hf", 2.728, 6.143, 9.955], ["Si", 0.909, 4.008, 10.16], ["Si", 2.728, 1.443, 11.073], ["Si", 0.909, 0.044, 11.448]]}, "run_times": ["r²SCAN relaxation of a bulk crystal, in VASP, 4 runs (2 to 6 atoms): 14 to 372 s each on 16 vCPUs (AMD EPYC, Intel Xeon).", "r²SCAN bands of a bulk crystal, in VASP (6 atoms): 3,902 s on 32 vCPUs (Intel Xeon).", "PBEsol relaxation of a bulk crystal, in VASP, 4 runs (2 to 6 atoms): 5 to 197 s each on 16 vCPUs (Intel Xeon).", "PBEsol bands of a bulk crystal, in VASP (6 atoms): 1,772 s on 32 vCPUs (Intel Xeon).", "RPBE relaxation of a bulk crystal, in VASP, 4 runs (2 to 6 atoms): 10 to 312 s each on 16 vCPUs (AMD EPYC, Intel Xeon).", "RPBE bands of a bulk crystal, in VASP (6 atoms): 1,816 s on 32 vCPUs (AMD EPYC).", "PBEsol bands with spin–orbit coupling of a bulk crystal, in VASP (6 atoms): 18,335 s on 32 vCPUs (AMD EPYC).", "PBEsol relaxation of a film, in VASP, 2 runs (8 atoms): 568 to 760 s each on 16 vCPUs (AMD EPYC, Intel Xeon).", "r²SCAN relaxation of a film, in VASP (8 atoms): 1,117 s on 16 vCPUs (Intel Xeon).", "r²SCAN single point of a film, in VASP, 2 runs (8 atoms): 406 to 680 s each on 16 vCPUs (AMD EPYC, Intel Xeon).", "r²SCAN bands of a film, in VASP (8 atoms): 7,398 s on 16 vCPUs (AMD EPYC).", "r²SCAN single point of a bulk crystal, in VASP, 2 runs (2 to 6 atoms): 27 to 1,259 s each on 16 vCPUs (AMD EPYC).", "PBEsol bands of a film, in VASP (8 atoms): 1,953 s on 16 vCPUs (Intel Xeon).", "PBEsol single point of a bulk crystal, in VASP, 2 runs (2 to 6 atoms): 9 to 441 s each on 16 vCPUs (Intel Xeon).", "RPBE bands of a film, in VASP (8 atoms): 2,438 s on 16 vCPUs (Intel Xeon).", "RPBE single point of a bulk crystal, in VASP, 2 runs (2 to 6 atoms): 9 to 530 s each on 16 vCPUs (AMD EPYC).", "PBEsol bands with spin–orbit coupling of a film, in VASP (8 atoms): 7,534 s on 16 vCPUs (Intel Xeon)."]}